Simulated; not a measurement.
{"formula": "SrTiTeO6", "space_group": "P312", "property": "Seebeck coefficient against doping and temperature", "of": {"carriers": "electrons"}, "method": {"name": "Boltzmann equation at a constant relaxation time, on HSE06's bands with spin–orbit coupling, as our own script fitted them to its levels and r²SCAN's", "program": "The DFT code and BoltzTraP2 26.3.1", "known_error": "In our only tests with gaps over 1 eV in r²SCAN, on three oxides and TiCoSb, whose gaps reach 2.2 eV, it fell short of all 14 measured coefficients, typically by a third."}, "notes": ["BoltzTraP2 interpolated the bands from 56 k-points that symmetry leaves distinct, and misses further points near the edges by about 2 meV.", "Each mass is that of one parabolic band with as many electrons and the same conductivity or Seebeck coefficient.", "The values without an axis are for grains of all orientations side by side.", "While one sign of carrier conducts, the coefficient depends on how the relaxation time changes with energy, and not on its length. The second set of values has scattering in proportion to the density of states, which in doped crystals missed measurements by more, nearly always falling short, and sometimes had the wrong sign.", "The highest power factor is sought among the dopings of 10¹⁷ to 10²¹ per cm³ that give the coefficient the carriers' own sign, and leave the Fermi level within 0.5 eV of the gap.", "Doping only moves the Fermi level in the static crystal's bands, which is crude at 10²¹ per cm³. Phonon drag and polarons are left out, and whether the crystal can be so doped or so heated isn't calculated.", "The remaining notes are on the crystal's structure and ground state.", "In a wide-gap oxide of Ti, V, Nb, Ta, Mo or W, the gap in r²SCAN is typically 0 to 15% below the measured edge of absorption, by our tests."], "structure": {"cell": {"a": 5.198, "c": 5.355}, "sites": [["Sr", "1a", 0, 0, 0], ["Ti", "1d", "1/3", "2/3", 0.5], ["Te", "1f", "2/3", "1/3", 0.5], ["O", "6l", 0.3852, 0.006, 0.7019]], "relaxed_in": "r²SCAN", "starting_structure": "a calculated one, made by putting other elements into a structure from the Materials Project or the Crystallography Open Database and relaxing it with the learned potential PET-OMat"}, "values": {"net_doping_per_cm3": [1e+18, 1e+19, 1e+20, 1e+21], "seebeck_coefficient_microvolt_per_K": {"300 K": [-489, -294, -124, -36], "600 K": [-590, -392, -206, -67], "900 K": [-648, -450, -257, -92]}, "seebeck_coefficient_with_scattering_by_density_of_states_microvolt_per_K": {"300 K": [-430, -237, -75, -18], "600 K": [-522, -325, -140, -29], "900 K": [-578, -380, -190, -44]}, "seebeck_coefficient_by_axis_microvolt_per_K": {"a": {"300 K": [-490, -295, -126, -38], "600 K": [-593, -396, -210, -69], "900 K": [-652, -454, -261, -94]}, "c": {"300 K": [-478, -282, -107, 10], "600 K": [-555, -358, -166, -1], "900 K": [-597, -399, -203, -22]}}, "conductivity_over_relaxation_time_1e18_per_ohm_m_s": {"300 K": [0.033, 0.33, 3.0, 21], "600 K": [0.029, 0.29, 2.7, 20], "900 K": [0.025, 0.25, 2.4, 18]}, "conductivity_over_relaxation_time_by_axis_1e18_per_ohm_m_s": {"a": {"300 K": [0.044, 0.44, 4.1, 31], "600 K": [0.039, 0.39, 3.8, 29], "900 K": [0.035, 0.35, 3.4, 26]}, "c": {"300 K": [0.01, 0.1, 0.89, 2.5], "600 K": [0.0077, 0.076, 0.67, 2.3], "900 K": [0.0055, 0.054, 0.49, 2.0]}}, "fermi_level_above_the_conduction_band_bottom_eV": {"300 K": [-0.08, -0.02, 0.07, 0.27], "600 K": [-0.23, -0.1, 0.03, 0.27], "900 K": [-0.39, -0.21, -0.02, 0.25]}, "conductivity_mass_in_electron_masses": {"300 K": [0.86, 0.87, 0.92, 1.3], "600 K": [0.98, 0.98, 1.0, 1.4], "900 K": [1.1, 1.1, 1.2, 1.5]}, "seebeck_mass_in_electron_masses": {"300 K": [0.97, 0.97, 1.0, 1.2], "600 K": [1.1, 1.1, 1.1, 1.1], "900 K": [1.1, 1.1, 1.1, 1.1]}, "highest_power_factor_over_relaxation_time_1e10_W_per_m_K2_s": {"300 K": 4.7, "600 K": 13, "900 K": 20}, "doping_at_that_power_factor_per_cm3": {"300 K": 9e+19, "600 K": 3e+20, "900 K": 4e+20}, "seebeck_coefficient_at_that_power_factor_microvolt_per_K": {"300 K": -129, "600 K": -138, "900 K": -161}, "gap_of_these_bands_eV": 4.3}, "ground_state": {"method": "r²SCAN", "program": "dft", "energy_above_hull_meV_per_atom": 0, "magnetic_order": "none"}, "notes_on_the_results": {"notes": ["The bands are r²SCAN's, corrected by a fit to HSE06's own levels at 43 k-points. Near the edges the fit misses a point that is left out of it by about 3 meV, on average.", "The bands have a gap of 4.30 eV, against a gap of 3.10 eV in r²SCAN with spin–orbit coupling.", "Within 0.3 eV of their bottom, the conduction bands have minima at Γ (one valley)."]}, "run_times": {"this_property": ["r²SCAN+SOC single point with band energies, 2 runs (9 atoms, 81 k-points): 9 s (bands at 44 k-points) and 18 s (bands at 52 k-points) on 16 vCPUs (AMD EPYC).", "r²SCAN+SOC single point with band energies (9 atoms, 81 k-points, bands at 13 k-points): 12 s on 4 vCPUs (AMD EPYC).", "Gaussian-process model of a hybrid's correction to the bands, 3 runs: 1 to 2 s each on 4 vCPUs (Intel Xeon), summing to 4 s.", "HSE06+SOC single point with band energies, 2 runs (9 atoms, 4×4×4 k-mesh, light settings): 1.7 min (bands at 12 k-points) and 2.1 min (bands at 18 k-points) on 16 vCPUs (AMD EPYC).", "BoltzTraP2, band interpolation and Boltzmann transport (9 atoms, 18 bands, 56 irreducible k-points): 12 s on 4 vCPUs (AMD EPYC).", "BoltzTraP2, band interpolation and search for valleys (9 atoms, 18 bands, 56 irreducible k-points): 3 s on 4 vCPUs (AMD EPYC).", "Together these used 70 vCPU-minutes."]}}